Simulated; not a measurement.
{"formula": "RbSbO2", "space_group": "C2/c", "property": "Mössbauer parameters", "of": {"nucleus": "121Sb"}, "method": {"name": "r²SCAN", "program": "dft", "known_error": "In our tests its isomer shifts missed 16 measured ones by 0.5 mm/s on average, and its quadrupole couplings missed 83 measured ones of various elements, three of them Sb's, by 10% in the median."}, "notes": ["The parameters are for atoms at rest. Velocities are for the γ ray of 37.13 keV. The coupling is eQVzz, for the ground level's tabulated quadrupole moment Q of −543 mb (Stone, IAEA, INDC(NDS)-0833, 2021).", "The isomer shift is against InSb, from the density at the nucleus by a straight line that is fitted to the measured shifts of 16 sites. In our tests that line put InSb itself at +0.47 mm/s, and not at zero. How well it ranks similar crystals hasn't been tested.", "Spin–orbit coupling is left out, which can move the gradients at and beside Sb. In our tests it moved some heavy elements' by next to nothing, and Bi's in Bi₂Se₃ by over half.", "The remaining notes are on the crystal's structure and ground state.", "The gap in r²SCAN is typically 20 to 30% too narrow, by our tests."], "caution": "The crystal's structure or ground state is in some doubt; see the notes after the results.", "values": {"sites": {"Sb": {"isomer_shift_mm_per_s": -1.04, "quadrupole_coupling_mm_per_s": 16.75, "Vzz_1e21_V_per_m2": -38.2, "asymmetry": 0.58, "Vzz_axis": "along b"}}}, "structure": {"cell": {"a": 8, "b": 9.021, "c": 5.596, "beta": 123.32}, "sites": [["Rb", "4e", 0, 0.1415, 0.25], ["Sb", "4e", 0, 0.5892, 0.25], ["O", "8f", 0.1756, 0.4528, 0.21]], "relaxed_in": "r²SCAN", "starting_structure": "a calculated one from the Materials Project"}, "ground_state": {"method": "r²SCAN", "program": "dft", "energy_above_hull_meV_per_atom": 0, "magnetic_order": "none"}, "notes_on_the_results": {"notes": ["By Löwdin's projections, Sb's valence shell holds 1.57 s and 2.11 p electrons, of which the p orbital along the axis of Vzz holds 0.98 electrons, and the two across it 0.57 each on average. These counts move charge from anions to cations, so they compare only between sites with like neighbours, and to about 0.03 electron. In our tests such counts followed large changes of a gradient, but not always those of about 10%. In a few test crystals an s electron was worth about −19 mm/s of shift, and a p electron +1.", "The remaining notes are on the crystal's structure and ground state.", "Learned potentials relaxed some other structures of this formula and put them higher, and DFT didn't calculate them, so one may still be lower."]}, "run_times": {"this_property": ["r²SCAN single point with electric field gradients (8 atoms, 224 k-points): 7 s on 4 vCPUs (AMD EPYC).", "r²SCAN single point (8 atoms, 224 k-points): 16 s on 4 vCPUs (AMD EPYC).", "Together these used 92 vCPU-seconds."]}}